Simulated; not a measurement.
{"material": "amorphous SiO₂/largely crystalline HfO₂ with an oxide layer of 50% V and 50% Y, at 3.6×10¹⁴ cations/cm²", "family": "thinner and thicker dipole layers between amorphous silica and largely crystalline hafnia", "design": {"dopant": "V", "codopant": "Y", "share": 50, "cations": 4}, "added_cations_1e14_per_cm2": {"V": 1.81, "Y": 1.81}, "method": "Learned potentials made this structure. NEP89 quenched the two films, and PET-MAD relaxed them, and then, with every mass set to 25 u, melted the middle of the stack at 5000 K, held it at 3200 K for 4.5 ps, cooled it to 1400 K in 9 ps and then to 100 K, and relaxed it. r²SCAN at 500 eV (PAW, Γ point, dipole correction) then relaxed it for up to 12 steps, towards 0.12 eV/Å. Atoms tagged 0 stayed where the potentials put them, and those tagged 2 moved as one body. The undoped stacks' and crystalline oxides' values were calculated beforehand in the DFT code, with the same PAW files. A threshold shift is the vacuum step of a blank, which is the same stack with a layer of HfO₂, less this stack's. The blank's layer has as many cations as this one. What HSE06 adds to the blank is taken from a blank with eight. No cell was tested for whether bonds still join the silica to the hafnia.", "check_against_measurements": "At this dose the method failed its check. With La, Al and Y, mean shifts from the blank were 0.165 V off, where predicting no shift gives 0.166, though the three came out in the measured order. From the stack with no layer, which wasn't the check's zero, they were 0.05 V off. The measured values were interpolated or scaled from other doses, and the other elements and quantities are unchecked at this one. No measured shift was compared for V. Measured with Y alone, in other stacks: −0.14 V for 0.1 nm of its oxide, and −0.22 V for 0.7 nm (Zheng et al., IEEE Transactions on Electron Devices, 2022).", "limits": "There is no silicon channel, gate metal or fixed charge, and the layer was put at the interface by hand. The potentials have no explicit long-range electrostatics. PET-MAD's energies favour large dipoles more than r²SCAN's do, so it probably exaggerates differences between layers. The slab's free faces can set its gap. The melt's height is fixed by an assumed volume for each oxide, which the added thickness mostly repeats.", "note": "This is one small glass. Its step scatters from glass to glass by 0.6 to 1.2 V, depending on the layer, so only the mean of many is a prediction. A state's shares are as the DFT code divides it among the atoms, and another division would give other shares.", "zero_of_the_shifts": "The blank only adds HfO₂ to HfO₂, which should shift nothing, yet its vacuum step lies 0.21 ± 0.05 V from that of the stack with no layer, for an unknown cause. So the zero of these shifts is unsure by about that much, and those from the blank were mostly more negative than the measured ones. This layer's mean shift is negative from the blank and positive from the stack with no layer, so the calculation doesn't show which way it moves a threshold.", "threshold_shift_of_all_cells_V": {"mean": -0.202, "standard_error": 0.075, "cells": 128, "mean_from_the_stack_with_no_layer": 0.011}, "r2SCAN": {"vacuum_step_hafnia_less_silica_eV": -2.013, "slab_gap_eV": 1.392, "highest_filled_state_shares": {"O": 0.95, "Si": 0.02, "Hf": 0.02, "V": 0.0, "Y": 0.01}, "lowest_empty_state_shares": {"O": 0.24, "Si": 0.0, "Hf": 0.03, "V": 0.73, "Y": 0.0}, "threshold_shift_V": 0.742, "largest_force_left_eV_per_angstrom": 0.305, "dopants": {"V": {"effective_coordination_number": 4.64, "oxygen_bond_angstrom": 1.784, "share_of_its_oxygens_on_Si": 0.3, "share_of_its_oxygens_on_Hf": 0.6}, "Y": {"effective_coordination_number": 4.99, "oxygen_bond_angstrom": 2.229, "share_of_its_oxygens_on_Si": 0.33, "share_of_its_oxygens_on_Hf": 0.56}}, "Si_O_Si_bridges": 45, "oxygens_on_one_Si": 6, "O_O_bonds": 0}, "structure_from_the_learned_potentials": {"cell_angstrom": [10.5, 10.5, 28.0], "elements": "O O Si Si O O O O O Si O O O Si Si Si O O Si O Si O O Si O Si O Si O O O O O O O Si Si O Si O Si Si Si O O O Si Si O Si O O O O Si O O Si O O O O O O Si O O O O O Si O Hf O O O O Hf Hf Hf O O O O O Hf O Hf O Hf O O O O Hf Hf O O Hf O O O Hf Hf Hf O O O O Hf O O Hf O O Hf Hf O O O O O O O O Hf O Hf O O O O Hf O O O Hf Hf O Hf O O Hf O O O O O V O Y O O Y O V", "tags": "010111000101001111101011001110110110000000100001010000011011101101010011221212221111212121112222121211121222112221121122122111121112122122211212111111111111", "positions_angstrom": [[4.548, 9.423, 6.23], [9.875, 3.665, 9.217], [1.286, 8.733, 8.839], [0.281, 3.636, 10.574], [3.53, 1.899, 13.095], [3.523, 1.034, 10.647], [8.358, 1.677, 8.4], [8.595, 7.397, 7.694], [8.01, 4.345, 7.505], [4.504, 6.824, 10.218], [7.079, 8.586, 5.74], [9.596, 0.568, 10.314], [4.397, 6.359, 8.617], [4.321, 5.8, 7.12], [6.005, 9.204, 11.673], [3.545, 0.511, 12.217], [8.895, 8.642, 9.817], [7.137, 6.99, 15.224], [8.478, 5.053, 11.345], [0.946, 1.65, 8.382], [9.341, 7.287, 9.147], [2.76, 8.645, 8.152], [5.915, 1.299, 9.611], [3.906, 3.438, 13.415], [8.089, 6.135, 5.514], [7.242, 4.876, 6.161], [6.706, 8.269, 12.852], [4.431, 1.956, 9.701], [8.902, 8.898, 17.13], [6.336, 0.711, 5.258], [5.218, 8.273, 10.544], [3.056, 6.721, 10.971], [6.229, 2.314, 7.298], [5.392, 3.77, 12.808], [2.94, 4.552, 12.718], [0.662, 1.818, 6.771], [0.393, 9.435, 6.164], [3.767, 2.085, 8.232], [6.037, 2.273, 5.7], [2.039, 2.406, 6.196], [8.977, 3.139, 7.969], [6.831, 1.205, 8.298], [0.612, 0.897, 9.833], [0.237, 0.528, 5.865], [6.647, 10.227, 7.677], [4.456, 2.57, 5.559], [3.451, 2.866, 6.815], [8.869, 9.765, 10.967], [1.895, 8.942, 5.722], [2.113, 5.651, 11.811], [9.952, 2.892, 6.686], [6.951, 3.549, 5.188], [3.434, 4.455, 7.097], [9.718, 8.455, 5.571], [8.378, 7.651, 6.106], [4.681, 3.44, 10.299], [1.416, 4.775, 10.612], [3.227, 8.516, 6.578], [0.113, 0.429, 14.436], [9.727, 4.087, 11.749], [0.956, 2.176, 10.812], [3.613, 6.975, 6.25], [7.268, 4.045, 10.944], [5.461, 5.799, 11.019], [6.135, 9.835, 6.18], [8.848, 6.069, 10.117], [0.512, 7.299, 9.016], [8.061, 5.835, 12.732], [0.296, 9.447, 7.777], [5.799, 5.492, 6.554], [5.694, 4.232, 11.283], [1.353, 9.918, 9.964], [1.442, 0.152, 21.282], [5.277, 8.906, 20.803], [1.283, 0.254, 19.195], [0.073, 0.156, 22.755], [1.136, 3.608, 15.288], [9.279, 1.902, 22.382], [1.441, 7.152, 21.281], [9.279, 8.9, 22.385], [1.157, 7.17, 19.029], [6.434, 9.007, 17.207], [6.416, 0.17, 19.158], [9.584, 9.235, 12.272], [5.322, 7.155, 22.761], [7.679, 7.159, 17.307], [8.134, 0.152, 22.81], [5.066, 5.442, 18.554], [2.554, 1.902, 20.998], [10.36, 5.367, 18.584], [4.002, 3.428, 18.129], [2.382, 10.034, 12.652], [0.074, 7.155, 22.755], [8.133, 3.652, 22.809], [4.026, 8.9, 22.386], [6.69, 7.152, 21.287], [9.109, 5.588, 16.831], [0.026, 5.408, 20.798], [10.354, 2.057, 15.316], [7.802, 1.902, 20.998], [6.543, 5.297, 17.176], [1.751, 1.494, 17.0], [7.886, 3.752, 16.96], [1.441, 3.652, 21.281], [5.023, 8.928, 18.621], [8.133, 7.151, 22.812], [5.322, 0.154, 22.759], [7.802, 5.403, 20.998], [9.436, 7.555, 14.305], [5.33, 2.027, 18.709], [7.804, 8.901, 20.999], [5.322, 3.654, 22.761], [4.026, 5.401, 22.387], [8.739, 3.286, 15.255], [1.134, 3.591, 19.107], [4.027, 1.901, 22.388], [7.819, 0.09, 17.617], [3.74, 5.69, 16.912], [0.027, 8.906, 20.798], [5.276, 5.407, 20.804], [3.936, 7.223, 18.814], [0.073, 3.653, 22.753], [2.881, 3.653, 22.809], [9.45, 1.417, 17.007], [9.173, 0.115, 19.099], [10.492, 1.93, 18.72], [6.346, 3.704, 19.207], [6.691, 0.151, 21.287], [3.893, 3.603, 15.033], [9.174, 3.58, 18.517], [6.752, 1.915, 17.215], [2.882, 0.152, 22.81], [2.386, 7.273, 17.253], [0.026, 1.907, 20.796], [2.555, 8.902, 20.995], [3.862, 0.434, 18.641], [9.278, 5.402, 22.383], [6.69, 3.652, 21.287], [5.275, 1.907, 20.803], [2.753, 3.945, 16.577], [1.596, 7.423, 15.417], [2.881, 7.152, 22.808], [10.193, 8.797, 18.729], [2.554, 5.402, 20.997], [1.252, 5.419, 17.109], [1.161, 9.192, 17.363], [7.268, 10.048, 11.115], [6.421, 7.142, 19.018], [7.856, 7.274, 13.743], [1.108, 6.399, 12.832], [0.755, 9.025, 13.577], [3.513, 9.13, 17.14], [9.118, 7.061, 18.871], [0.301, 5.791, 14.877], [4.983, 10.235, 12.363], [2.346, 0.012, 17.73]]}, "structure_after_r2SCAN": {"cell_angstrom": [10.5, 10.5, 28.0], "elements": "O O Si Si O O O O O Si O O O Si Si Si O O Si O Si O O Si O Si O Si O O O O O O O Si Si O Si O Si Si Si O O O Si Si O Si O O O O Si O O Si O O O O O O Si O O O O O Si O Hf O O O O Hf Hf Hf O O O O O Hf O Hf O Hf O O O O Hf Hf O O Hf O O O Hf Hf Hf O O O O Hf O O Hf O O Hf Hf O O O O O O O O Hf O Hf O O O O Hf O O O Hf Hf O Hf O O Hf O O O O O V O Y O O Y O V", "tags": "010111000101001111101011001110110110000000100001010000011011101101010011221212221111212121112222121211121222112221121122122111121112122122211212111111111111", "positions_angstrom": [[4.548, 9.423, 6.23], [9.829, 3.624, 9.252], [1.286, 8.733, 8.839], [0.309, 3.617, 10.534], [3.727, 2.048, 13.102], [3.518, 1.27, 10.641], [8.358, 1.677, 8.4], [8.595, 7.397, 7.694], [8.01, 4.345, 7.505], [4.496, 6.92, 10.13], [7.079, 8.586, 5.74], [9.628, 0.545, 10.352], [4.397, 6.359, 8.617], [4.321, 5.8, 7.12], [5.906, 9.329, 11.333], [3.603, 0.707, 12.178], [8.963, 8.586, 9.889], [7.143, 7.801, 14.666], [8.639, 5.186, 11.426], [0.946, 1.65, 8.382], [9.366, 7.264, 9.124], [2.76, 8.645, 8.152], [5.916, 1.421, 9.594], [3.89, 3.638, 13.364], [8.089, 6.135, 5.514], [7.242, 4.876, 6.161], [6.713, 8.264, 12.259], [4.473, 2.129, 9.685], [8.912, 9.617, 16.48], [6.336, 0.711, 5.258], [5.042, 8.454, 10.253], [3.053, 6.762, 10.838], [6.229, 2.314, 7.298], [5.368, 4.077, 12.826], [2.862, 4.614, 12.551], [0.662, 1.818, 6.771], [0.393, 9.435, 6.164], [3.767, 2.085, 8.232], [6.037, 2.273, 5.7], [2.039, 2.406, 6.196], [8.977, 3.139, 7.969], [6.831, 1.205, 8.298], [0.636, 0.893, 9.831], [0.237, 0.528, 5.865], [6.647, 10.227, 7.677], [4.456, 2.57, 5.559], [3.451, 2.866, 6.815], [8.719, 9.819, 10.854], [1.895, 8.942, 5.722], [2.086, 5.677, 11.575], [9.952, 2.892, 6.686], [6.951, 3.549, 5.188], [3.434, 4.455, 7.097], [9.718, 8.455, 5.571], [8.378, 7.651, 6.106], [4.817, 3.61, 10.27], [1.453, 4.732, 10.393], [3.227, 8.516, 6.578], [-0.203, 1.09, 13.779], [9.835, 4.087, 11.811], [0.952, 2.16, 10.826], [3.613, 6.975, 6.25], [7.354, 4.242, 11.179], [5.54, 6.008, 10.957], [6.135, 9.835, 6.18], [8.938, 6.018, 10.066], [0.512, 7.299, 9.016], [8.542, 6.207, 12.706], [0.296, 9.447, 7.777], [5.799, 5.492, 6.554], [5.753, 4.453, 11.304], [1.366, 9.914, 9.974], [1.489, 0.842, 20.573], [5.324, 9.596, 20.094], [1.285, 0.814, 18.498], [0.121, 0.845, 22.046], [0.894, 4.105, 14.948], [9.326, 2.591, 21.673], [1.488, 7.842, 20.572], [9.326, 9.59, 21.676], [1.209, 7.935, 18.346], [6.439, 9.724, 16.531], [6.468, 0.857, 18.481], [9.087, 9.34, 12.358], [5.369, 7.844, 22.052], [7.688, 7.888, 16.684], [8.181, 0.841, 22.101], [5.022, 6.099, 17.904], [2.601, 2.592, 20.289], [10.268, 6.058, 17.95], [3.975, 4.149, 17.791], [2.376, 10.332, 12.637], [0.122, 7.844, 22.046], [8.181, 4.342, 22.1], [4.073, 9.59, 21.677], [6.738, 7.842, 20.578], [8.98, 6.2, 16.311], [0.074, 6.097, 20.089], [9.959, 2.853, 14.39], [7.849, 2.592, 20.29], [6.431, 6.046, 16.497], [1.907, 2.182, 16.484], [7.725, 4.476, 16.44], [1.488, 4.342, 20.572], [5.051, 9.622, 17.942], [8.18, 7.841, 22.103], [5.369, 0.843, 22.05], [7.85, 6.093, 20.289], [9.548, 8.084, 14.282], [5.315, 2.683, 18.024], [7.852, 9.591, 20.29], [5.37, 4.343, 22.052], [4.073, 6.091, 21.678], [8.373, 4.023, 14.638], [1.227, 4.234, 18.309], [4.074, 2.59, 21.679], [7.82, 0.803, 16.904], [3.596, 6.209, 16.389], [0.074, 9.596, 20.089], [5.323, 6.096, 20.095], [4.001, 7.903, 18.125], [0.121, 4.343, 22.044], [2.928, 4.342, 22.1], [9.46, 2.121, 16.229], [9.209, 0.872, 18.374], [10.479, 2.583, 17.947], [6.457, 4.358, 18.457], [6.738, 0.841, 20.578], [3.732, 3.866, 14.946], [9.2, 4.212, 17.899], [6.698, 2.566, 16.527], [2.929, 0.841, 22.101], [2.431, 7.899, 16.593], [0.074, 2.596, 20.087], [2.602, 9.592, 20.286], [3.909, 1.065, 18.003], [9.325, 6.091, 21.674], [6.737, 4.342, 20.578], [5.322, 2.597, 20.094], [2.488, 4.47, 16.353], [1.68, 7.991, 14.778], [2.928, 7.841, 22.099], [10.264, 9.54, 18.009], [2.601, 6.092, 20.288], [1.136, 6.131, 16.509], [1.131, 9.951, 16.509], [7.153, 10.167, 10.704], [6.471, 7.86, 18.378], [8.101, 7.868, 13.292], [0.972, 6.442, 12.408], [0.627, 9.645, 13.573], [3.517, 9.771, 16.488], [9.175, 7.806, 18.214], [0.238, 6.286, 14.394], [4.993, 10.326, 12.206], [2.379, 0.654, 17.059]]}, "run_times": ["melt and quench of 2 cells with the learned potential PET-MAD, 64 runs (156 atoms): 1,928 to 7,287 s each on 4 vCPUs (AMD EPYC, Intel Xeon).", "r²SCAN relaxation, 128 runs (156 atoms): 80 to 894 s each on 16 vCPUs (AMD EPYC, Intel Xeon).", "HSE06 single point, 4 runs (156 atoms): 507 to 569 s each on 16 vCPUs (AMD EPYC)."]}